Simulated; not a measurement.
{"material": "PdSe₂ on PtS₂", "family": "stacked monolayers of transition-metal dichalcogenides", "design": {"first": "PtS2", "second": "PdSe2"}, "what": "The band offsets of one monolayer on another. The barrier for an electron is the second sheet's conduction edge less the first's, and for a hole the first's valence edge less the second's. Where a sheet's two faces are of different elements, the one named last faces the other sheet. A polar sheet's free structure may be given either way up. No sheet's stability was tested. Structures are Cartesian, in Å.", "method": "Each free sheet is relaxed in r²SCAN+rVV10 within its structure type, after a rough relaxation in PBEsol. Its band edges against the vacuum are HSE06's, with r²SCAN's shift by spin–orbit coupling. A slightly strained common cell, relaxed in r²SCAN+rVV10, adds the dipole that joining makes. It stands for a twisted or incommensurate stack, on which the spacing and binding depend. The sheets' mixing of states and screening of each other are left out, as are excitons, and an alloy is one ordered cell. All is in VASP, without spin polarisation.", "check_against_measurements": {"summary": "Five measured barriers for electrons, all between dichalcogenides of Mo, W or Pt, were missed by 0.07 eV on average, and the difference between two that share a sheet by 0.13 eV, against 0.29 for predicting no change. Three are differences of excitons' energies that neglect their binding, so are probably too small (Baranowski 2017, Catanzaro 2023, Zhao 2024), one is converted from a valence offset (Li 2021, with Goryca 2019's gaps), and the only one from tunnelling spectra was missed by 0.26 eV (Zhang 2025). No polar sheet, no sheet of Zr, Hf or Pd, and no gap or binding energy was checked.", "properties": {"barrier for electrons": {"bar": "missed, with only five measured junctions and four independent changes, where it asks for six of each (their error in a change was 0.13 eV, against 0.29 for predicting none)", "least_change_taken_as_resolved": "0.3 eV"}}, "failed": {"barrier for holes": "an error in a change of 1.12 eV, against a bar of 0.35 and 1.07 for predicting no change, mostly through three doubtful measurements among nine"}}, "first": {"name": "PtS2", "formula": "PtS2", "structure_type": "octahedra, like CdI₂", "edges_against_the_facing_vacuum_eV": {"r2SCAN": {"valence": -6.638, "conduction": -4.574}, "HSE06": {"valence": -7.033, "conduction": -4.344}, "HSE06_with_spin_orbit_shift": {"valence": -6.944, "conduction": -4.323}}, "edges_in_this_cell's_zone": ["0.49 Å⁻¹ from Γ", "0.46 Å⁻¹ from Γ"], "gap_eV": 2.621, "least_direct_gap_eV": 2.742, "vacuum_rise_from_far_to_facing_side_eV": -0.0, "before_relaxing": {"symbols": ["S", "Pt", "S"], "cell": [[3.4463, 0.0, 0.0], [-1.72315, 2.984583, 0.0], [0.0, 0.0, 16.719636]], "positions": [[-0.0, 1.989722, 7.0], [0.0, 0.0, 8.359818], [1.72315, 0.994861, 9.719636]]}, "relaxed": {"symbols": ["S", "Pt", "S"], "cell": [[3.526141, 0.0, 0.0], [-1.76307, 3.053728, 0.0], [0.0, 0.0, 16.491463]], "positions": [[-0.0, 2.035818, 7.0], [-0.0, 0.0, 8.245732], [1.76307, 1.017909, 9.491463]]}}, "second": {"name": "PdSe2", "formula": "PdSe2", "structure_type": "pentagons, like PdSe₂", "edges_against_the_facing_vacuum_eV": {"r2SCAN": {"valence": -5.602, "conduction": -3.962}, "HSE06": {"valence": -6.01, "conduction": -3.734}, "HSE06_with_spin_orbit_shift": {"valence": -6.001, "conduction": -3.749}}, "edges_in_this_cell's_zone": ["0.42 Å⁻¹ from Γ", "0.58 Å⁻¹ from Γ"], "gap_eV": 2.252, "least_direct_gap_eV": 2.351, "vacuum_rise_from_far_to_facing_side_eV": 0.0, "before_relaxing": {"symbols": ["Pd", "Pd", "Se", "Se", "Se", "Se"], "cell": [[5.7498, 0.0, 0.0], [0.0, 5.8793, 0.0], [0.0, 0.0, 15.3986]], "positions": [[0.0, 0.0, 7.6993], [2.8749, 2.93965, 7.6993], [2.242422, -0.67612, 7.0], [-2.242422, 0.67612, 8.3986], [0.632478, 2.26353, 7.0], [-0.632478, -2.26353, 8.3986]]}, "relaxed": {"symbols": ["Pd", "Pd", "Se", "Se", "Se", "Se"], "cell": [[5.646176, 0.0, 0.0], [0.0, 5.847984, 0.0], [0.0, 0.0, 15.520992]], "positions": [[0.0, 0.0, 7.760496], [2.823088, 2.923992, 7.760496], [2.21653, 5.15414, 7.0], [3.429645, 0.693845, 8.520992], [0.606557, 2.230148, 7.0], [5.039618, 3.617837, 8.520992]]}}, "alignment": "type II, with electrons in PtS₂ and holes in PdSe₂, 1.80 eV apart", "barriers_from_first_into_second_eV": {"electron": 0.452, "hole": -0.82}, "stack": {"principal_strains": [[0.0115, -0.0004], [0.0004, -0.0112]], "spacing_A": 3.204, "rigid_binding_meV_per_A2": 15.21, "rise_of_second_sheet_by_the_dipole_eV": -0.122, "before_relaxing": {"symbols": ["S", "Pt", "S", "S", "Pt", "S", "S", "Pt", "S", "S", "Pt", "S", "S", "Pt", "S", "S", "Pt", "S", "S", "Pt", "S", "S", "Pt", "S", "S", "Pt", "S", "S", "Pt", "S", "S", "Pt", "S", "S", "Pt", "S", "S", "Pt", "S", "S", "Pt", "S", "S", "Pt", "S", "Pd", "Pd", "Se", "Se", "Se", "Se", "Pd", "Pd", "Se", "Se", "Se", "Se", "Pd", "Pd", "Se", "Se", "Se", "Se", "Pd", "Pd", "Se", "Se", "Se", "Se", "Pd", "Pd", "Se", "Se", "Se", "Se"], "cell": [[12.715224, 0.0, 0.0], [-0.426893, 12.844225, 0.0], [0.0, 0.0, 21.351455]], "positions": [[4.452528, 10.560808, 7.0], [2.992293, 11.987944, 8.245732], [2.493578, 9.989954, 9.491463], [7.871714, 9.704527, 7.0], [6.411479, 11.131662, 8.245732], [5.912764, 9.133672, 9.491463], [11.2909, 8.848245, 7.0], [9.830665, 10.27538, 8.245732], [9.331949, 8.27739, 9.491463], [1.994862, 7.991963, 7.0], [0.534627, 9.419099, 8.245732], [0.035911, 7.421109, 9.491463], [5.414048, 7.135682, 7.0], [3.953813, 8.562817, 8.245732], [3.455097, 6.564827, 9.491463], [8.833233, 6.2794, 7.0], [7.372999, 7.706535, 8.245732], [6.874283, 5.708545, 9.491463], [12.252419, 5.423118, 7.0], [10.792184, 6.850254, 8.245732], [10.293469, 4.852264, 9.491463], [2.956381, 4.566836, 7.0], [1.496146, 5.993972, 8.245732], [0.997431, 3.995982, 9.491463], [6.375567, 3.710555, 7.0], [4.915332, 5.13769, 8.245732], [4.416617, 3.1397, 9.491463], [9.794753, 2.854273, 7.0], [8.334518, 4.281408, 8.245732], [7.835803, 2.283419, 9.491463], [0.498715, 1.997991, 7.0], [11.753704, 3.425127, 8.245732], [11.254989, 1.427137, 9.491463], [3.917901, 1.14171, 7.0], [2.457666, 2.568845, 8.245732], [1.958951, 0.570855, 9.491463], [7.337087, 0.285428, 7.0], [5.876852, 1.712563, 8.245732], [4.951244, 12.558799, 9.491463], [10.32938, 12.273372, 7.0], [9.296038, 0.856282, 8.245732], [8.37043, 11.702517, 9.491463], [1.033342, 11.41709, 7.0], [0.0, 0.0, 8.245732], [11.789616, 10.846236, 9.491463], [7.59762, 10.44538, 13.590959], [6.454165, 6.592113, 13.590959], [8.0263, 4.908804, 14.351455], [4.882033, 8.275421, 12.830463], [8.095321, 8.21014, 14.351455], [4.813011, 4.974085, 12.830463], [10.311422, 5.30769, 13.590959], [9.167967, 1.454423, 13.590959], [10.313209, 12.615339, 14.351455], [7.595835, 3.137731, 12.830463], [10.809123, 3.072449, 14.351455], [7.09992, 12.680621, 12.830463], [2.596909, 7.876535, 13.590959], [1.453454, 4.023268, 13.590959], [3.025589, 2.339959, 14.351455], [12.596545, 5.706576, 12.830463], [3.09461, 5.641294, 14.351455], [12.527524, 2.40524, 12.830463], [5.310711, 2.738845, 13.590959], [3.740363, 11.729803, 13.590959], [5.312498, 10.046494, 14.351455], [2.595124, 0.568886, 12.830463], [5.808412, 0.503604, 14.351455], [2.099209, 10.111776, 12.830463], [0.31, 0.17, 13.590959], [11.454876, 9.160958, 13.590959], [0.311787, 7.477649, 14.351455], [9.882744, 10.844266, 12.830463], [0.380808, 10.778985, 14.351455], [9.813722, 7.542931, 12.830463]]}, "relaxed": {"symbols": ["S", "Pt", "S", "S", "Pt", "S", "S", "Pt", "S", "S", "Pt", "S", "S", "Pt", "S", "S", "Pt", "S", "S", "Pt", "S", "S", "Pt", "S", "S", "Pt", "S", "S", "Pt", "S", "S", "Pt", "S", "S", "Pt", "S", "S", "Pt", "S", "S", "Pt", "S", "S", "Pt", "S", "Pd", "Pd", "Se", "Se", "Se", "Se", "Pd", "Pd", "Se", "Se", "Se", "Se", "Pd", "Pd", "Se", "Se", "Se", "Se", "Pd", "Pd", "Se", "Se", "Se", "Se", "Pd", "Pd", "Se", "Se", "Se", "Se"], "cell": [[12.715224, 0.0, 0.0], [-0.426893, 12.844225, 0.0], [0.0, 0.0, 21.275269]], "positions": [[4.454746, 10.554535, 7.007903], [2.993425, 11.988649, 8.239593], [2.514081, 9.99442, 9.461183], [7.867632, 9.701006, 7.011874], [6.411219, 11.136882, 8.247519], [5.926834, 9.151006, 9.479371], [11.291069, 8.837093, 7.018336], [9.831725, 10.279713, 8.243817], [9.331199, 8.30232, 9.472713], [1.995189, 7.979223, 7.016416], [0.536913, 9.420285, 8.24757], [0.040313, 7.444642, 9.498055], [5.414482, 7.113955, 7.015996], [3.961537, 8.561529, 8.243268], [3.457889, 6.580681, 9.499988], [8.834322, 6.265337, 7.023192], [7.373623, 7.707497, 8.248527], [6.877578, 5.71841, 9.504082], [12.249962, 5.413956, 7.032134], [10.793174, 6.851496, 8.262828], [10.293672, 4.858006, 9.508905], [2.954178, 4.564269, 7.029183], [1.496273, 5.997249, 8.265441], [1.001897, 4.003416, 9.500897], [6.371044, 3.704576, 7.026062], [4.914746, 5.136281, 8.26797], [4.416557, 3.139556, 9.501132], [9.793468, 2.852249, 7.022009], [8.333642, 4.280414, 8.264607], [7.837531, 2.277496, 9.481224], [0.491002, 1.998185, 7.016676], [11.752112, 3.423929, 8.265683], [11.245947, 1.423929, 9.487073], [3.913834, 1.140055, 7.013713], [2.455608, 2.570223, 8.254929], [1.947508, 0.569717, 9.465152], [7.327424, 0.283397, 7.006909], [5.872983, 1.710932, 8.253983], [4.94547, 12.564552, 9.49389], [10.322799, 12.268186, 7.0], [9.293272, 0.854727, 8.241517], [8.371673, 11.712665, 9.480265], [1.028293, 11.411261, 7.002468], [-0.00545, -0.000676, 8.239362], [11.79777, 10.855192, 9.486163], [7.596735, 10.439015, 13.43492], [6.459322, 6.591127, 13.451014], [8.025363, 4.908582, 14.259964], [4.869273, 8.271431, 12.693916], [8.101447, 8.211465, 14.248294], [4.79871, 4.976944, 12.679212], [10.311992, 5.291249, 13.463972], [9.170941, 1.453394, 13.433351], [10.310687, 12.613189, 14.222365], [7.605701, 3.16717, 12.688049], [10.822678, 3.056651, 14.238406], [7.081111, 12.683151, 12.659941], [2.587402, 7.872014, 13.451991], [1.465899, 4.019533, 13.45545], [3.037432, 2.346506, 14.265745], [-0.115833, 5.699467, 12.687032], [3.11105, 5.64068, 14.238431], [12.521752, 2.409065, 12.683485], [5.313895, 2.737274, 13.446722], [3.745041, 11.726455, 13.44921], [5.313712, 10.039966, 14.224793], [2.613588, 0.588813, 12.717451], [5.828003, 0.499771, 14.230921], [2.054369, 10.122481, 12.708399], [0.311361, 0.167199, 13.448171], [11.458558, 9.157689, 13.456296], [0.307768, 7.466918, 14.228887], [9.888554, 10.843524, 12.684233], [0.379115, 10.782508, 14.275269], [9.80307, 7.528598, 12.716944]]}}, "run_times": ["r²SCAN+rVV10 relaxation of a free sheet in VASP, on 9×9 k-points (3 atoms): 196 s on 16 vCPUs (Intel Xeon).", "r²SCAN and HSE06 bands of a free sheet in VASP, on 18×18 k-points (3 atoms): 285 s on 16 vCPUs (AMD EPYC).", "r²SCAN bands of a free sheet with spin–orbit coupling in VASP, on 36×36 k-points (3 atoms): 313 s on 16 vCPUs (AMD EPYC).", "r²SCAN+rVV10 relaxation of a free sheet in VASP, on 6×6 k-points (6 atoms): 1,271 s on 16 vCPUs (Intel Xeon).", "r²SCAN and HSE06 bands of a free sheet in VASP, on 8×8 k-points (6 atoms): 266 s on 16 vCPUs (AMD EPYC).", "r²SCAN bands of a free sheet with spin–orbit coupling in VASP, on 16×16 k-points (6 atoms): 505 s on 16 vCPUs (AMD EPYC).", "r²SCAN+rVV10 search for the stack's spacing in VASP, on 2×2 k-points (75 atoms): 2,960 s on 60 vCPUs (Intel Xeon).", "r²SCAN+rVV10 relaxation of the stack in VASP, on 2×2 k-points (75 atoms): 1,618 s on 60 vCPUs (AMD EPYC).", "r²SCAN+rVV10 energy and dipole of the stack in VASP, on 2×2 k-points (75 atoms): 511 s on 60 vCPUs (Intel Xeon).", "r²SCAN+rVV10 energy and dipole of the stack's lower sheet in VASP, on 2×2 k-points (45 atoms): 228 s on 60 vCPUs (Intel Xeon).", "r²SCAN+rVV10 energy and dipole of the stack's upper sheet in VASP, on 2×2 k-points (30 atoms): 290 s on 60 vCPUs (AMD EPYC)."]}